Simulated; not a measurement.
{"formula": "LaPt2Ga2", "space_group": "I4/mmm", "property": "electric field gradients and quadrupole couplings", "method": {"name": "r²SCAN", "program": "dft", "known_error": "These runs use's own PAW data, which differ from the ground state's."}, "notes": ["The gradients are for atoms at rest. Vzz is the tensor's principal value of largest size. A coupling is the size of eQVzz/h, for the isotope's tabulated quadrupole moment Q (Stone, IAEA, INDC(NDS)-0833, 2021).", "Spin–orbit coupling is left out, which can move the gradients at and beside Pt. In our tests it moved some heavy elements' by next to nothing, and Bi's in Bi₂Se₃ by over half.", "We haven't compared a gradient at Pt with measurement, so the known error doesn't cover it."], "caution": "Some of these results are doubtful; see the notes after them.", "structure": {"cell": {"a": 4.356, "c": 10.307}, "sites": [["La", "2a", 0, 0, 0], ["Pt", "4d", 0, 0.5, 0.25], ["Ga", "4e", 0, 0, 0.3738]], "relaxed_in": "r²SCAN", "starting_structure": "a calculated one from the Alexandria database"}, "values": {"sites": {"La": {"Vzz_1e21_V_per_m2": -6.56, "asymmetry": 0.0, "isotope": "139La", "quadrupole_coupling_size_MHz": 32.7, "highest_NQR_line_MHz": 7.0}, "Pt": {"Vzz_1e21_V_per_m2": -4.14, "asymmetry": 0.0, "Vzz_axis": "along c"}, "Ga": {"Vzz_1e21_V_per_m2": 1.33, "asymmetry": 0.0, "isotope": "69Ga", "quadrupole_coupling_size_MHz": 5.51, "highest_NQR_line_MHz": 2.76}}}, "ground_state": {"method": "r²SCAN", "program": "dft", "energy_above_hull_meV_per_atom": 87, "magnetic_order": "none"}, "notes_on_the_results": {"notes": ["At Pt, a coarser mesh of k-points changes the gradient by 7%.", "By Löwdin's projections in the DFT code, Pt's d orbitals hold 8.99 electrons, and dxy + dx²−y² − (dxz + dyz)/2 − dz² is −0.03, with z along the axis of Vzz. These counts move charge from anions to cations, so they compare only between sites with like neighbours, and to about 0.03 electron. A positive imbalance makes Vzz more positive, but uneven p orbitals, which aren't counted, often outweigh it.", "The gradient at Pt is what is left of large parts that cancel.", "At La and Ga, a coarser mesh of k-points may change the gradient by up to a quarter, or by 0.04 × 10²¹ V/m² where it is small.", "The remaining notes are on the crystal's structure and ground state.", "The crystal lies 87 meV per atom above another structure of this formula, one built by analogy with a form of LaPd₂Ga₂, in space group P4/nmm."]}, "run_times": {"this_property": ["r²SCAN single point with electric field gradients (5 atoms, 4,000 k-points): 54 s on 4 vCPUs (Intel Xeon).", "r²SCAN single point with electric field gradients on a coarser k-mesh as a check (5 atoms, 2,025 k-points): 22 s on 4 vCPUs (Intel Xeon).", "r²SCAN single point (5 atoms, 864 k-points): 17 s on 4 vCPUs (Intel Xeon).", "Together these used 6.2 vCPU-minutes."]}}